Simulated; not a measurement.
{"formula": "EuHfSi2O7", "space_group": "C2", "property": "effective masses", "method": {"name": "r²SCAN without spin–orbit coupling or phonons, as the bare bands' conductivity masses, averaged over each edge's carriers at 300 K", "program": "The DFT code and BoltzTraP2 26.3.1", "known_error": "We have no test on magnets or on bands as narrow as its holes', whose masses depend strongly on the functional, and whose real carriers often hop as small polarons."}, "notes": ["A carrier's mass is the harmonic mean over directions.", "The distance to the next band is the least at one k-point, among the states within 0.1 eV of the edge.", "A density-of-states mass is that of one band with both spins which would hold as many carriers.", "Spin–orbit coupling on its heavy atoms can change the masses markedly.", "The moments are held in their order, which a real crystal may have lost at 300 K. Another order, even of nearly the same energy, can halve or double a heavy mass.", "Values are capped at 50 mₑ. A heavier mass is only rough, and the interpolation's noise can make it far too light.", "r²SCAN puts europium's filled 4f states too high, so the holes here may be theirs where a real crystal's aren't.", "Coordinates of k are in the reciprocal axes of the conventional cell.", "The remaining notes are on the crystal's structure and ground state.", "r²SCAN can make the volume of a compound of divalent Eu 5% too small.", "r²SCAN puts europium's filled 4f states too high, so the real gap may be much wider than r²SCAN's.", "With spin–orbit coupling a gap in r²SCAN is usually too narrow, so it needn't be nearer the real one than the gap without.", "r²SCAN can choose the wrong magnetic order, or give one to a crystal that really has none."], "caution": "Some of these results are doubtful; see the notes after them.", "structure": {"cell": {"a": 7.002, "b": 8.703, "c": 4.682, "beta": 100.27}, "sites": [["Eu", "2a", 0, 0, 0], ["Hf", "2a", 0, 0.5998, 0], ["Si", "4c", 0.2098, 0.2755, 0.4249], ["O", "2b", 0, 0.2112, 0.5], ["O", "4c", 0.1352, 0.7802, 0.2765], ["O", "4c", 0.1756, 0.4364, 0.2453], ["O", "4c", 0.2223, 0.6424, 0.78]], "relaxed_in": "r²SCAN", "starting_structure": "a calculated one from the Open Quantum Materials Database"}, "values": {"electron_mass_mₑ": 0.5, "electron_masses_by_direction_mₑ": {"at 7° from [10−1]": 0.47, "at 24° from the normal to the ab plane": 0.51, "along b": 0.54}, "electron_density_of_states_mass_mₑ": 0.31, "effective_density_of_conduction_states_at_300_K_per_cm3": 4.4e+18, "conduction_bottom_at": "Γ", "distance_to_the_next_conduction_band_of_its_spin_eV": 0.41, "distance_to_the_conduction_bottom_of_the_other_spin_eV": 0.19, "hole_mass_mₑ": "over 50", "hole_masses_by_direction_mₑ": {"along b": "over 50", "at 2° from the normal to the ab plane": "over 50", "at 2° from a": "over 50"}, "hole_density_of_states_mass_mₑ": 42, "effective_density_of_valence_states_at_300_K_per_cm3": 6.9e+21, "valence_top_at": "zone-boundary point k = (0.5, 0.5, −0.5)", "distance_to_the_next_valence_band_of_its_spin_eV": 0.01, "distance_to_the_valence_top_of_the_other_spin_eV": "over 3"}, "ground_state": {"method": "r²SCAN", "program": "dft", "energy_above_hull_meV_per_atom": 17, "magnetic_order": "ferromagnetic", "kind_of_order_is_decided_in_this_method": false}, "notes_on_the_results": {"notes": ["Holes, whose edge lies at the zone-boundary point k = (0.5, 0.5, −0.5): 200 mₑ along b, 340 at 2° from the normal to the ab plane and 520 at 2° from a, with a harmonic mean of 310. Their density-of-states mass, that of one band with both spins which would hold as many carriers as all their valleys do, is 42.2 mₑ. At the edge's own wavevector, the next band of its spin lies 0.06 eV lower. Among the states within 0.1 eV of the edge, that vertical distance falls to about 0.01 eV. The other spin's edge lies about 4.78 eV lower.", "HSE06 puts the valence top at zone-boundary point k = (0, 1, 0.5), so the holes' masses may differ from these.", "The gap of these bands, 0.84 eV, is well under HSE06's, 2.71, so their edges may be other states than the real ones, or have other shapes.", "The remaining notes are on the crystal's structure and ground state.", "The magnetic order is undecided, since the lowest states are too close to rank with confidence.", "The gap depends on the order: in r²SCAN and on the same k-points, another state, with opposed spins and no net moment, has a gap that is 0.09 eV wider."]}, "run_times": {"this_property": ["r²SCAN single point with band energies, 5 runs (11 atoms, 288 k-points, spin-polarised): from 13 s (bands at 131 k-points) to 50 s (bands at 320 k-points) on 16 vCPUs, summing to 2.8 min.", "BoltzTraP2, band interpolation and Boltzmann transport (11 atoms, 10 bands, 363 irreducible k-points): 9 s on 4 vCPUs (Intel Xeon).", "Together these used 45 vCPU-minutes."]}}